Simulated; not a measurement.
{"step": "acac* + CH3OH* → Hacac* + CH3O*", "abbreviations": {"Hacac": "acetylacetone (enol), C5H8O2", "acac": "acetylacetonate, C5H7O2"}, "face": "Ir(211)", "about": "Part of a network of reactions for the thermal atomic layer deposition of Ir on itself. The slab was cut from the crystal at rev-vdW-DF2's lattice (a = 3.859 Å), and is 8.5 Å thick, with its lowest 50% of atoms held. It has (111) terraces three atoms wide, between (100) steps. In rev-vdW-DF2's tests of this slab with Cl, CO and an adatom, a finer k-mesh than the energies' moved an energy of adsorption by up to 0.008 eV (0.4%), a wider cell (where the site was the same) by 0.009 eV (0.5%), and more held layers by 0.02 eV (1.2%), where the percentages are of those energies' mean size.", "method": "Plane-wave PAW DFT in our DFT code. rev-vdW-DF2 made the structures and vibrations, from starts that learned potentials proposed, and r²SCAN+rVV10, optB88-vdW and RPBE are single points on those structures. optB88-vdW is close kin to rev-vdW-DF2, so their agreement shows little, and RPBE has no dispersion, so it binds large fragments too weakly. A star marks what is adsorbed. Each fragment is alone in its cell on a clean face, where a film that grows is crowded and rough. Energies are electronic, with no zero-point energy unless they say so. The slab is Ir72, with its lowest 36 atoms held, in a cell of 1.09 nm² by 27.5 Å, with a dipole correction. Its k-mesh is 2×2 shifted for structures and 3×3 shifted for energies, which are extrapolated from a Gaussian smearing of 0.2 eV. Each energy had a search for lower electronic states. rev-vdW-DF2's also tested for a magnet, and the other methods have spin only where it found one. Wavenumbers are with the slab held still, so by the reduced mass the stretch of a bond to one of its atoms is too low, by up to about half where that atom is much the lighter. Reactants and products are each at their lowest found, and apart, from runs that aren't among those timed here. Atoms count as bonded within 1.22 times the sum of their covalent radii plus 0.1 Å, and hollows of different stacking aren't told apart.", "search": "The learned potential PET-MAD began 18 scans and 40 guesses with the bonds half made, and refined the lowest, which it also tried at 24 other places. Another learned potential climbed from 32 copies of the lowest tops. DFT tried 4 of the lowest paths, and a lower one may exist. Moves between sites and conformers are taken to be faster than the step. One calculator jumped between all these structures, which is the likely cause of any warning on its trajectory's energy.", "known_errors": ["Against 15 barriers of small molecules on Ru, Rh, Ir and NiAl, derived from measurements (three are those of functionals that match molecular beams, one of them RPBE), the mean absolute error was 0.41 eV (46% of the mean size) in rev-vdW-DF2, 0.50 (55%) in r²SCAN+rVV10, 0.35 (39%) in optB88-vdW and 0.16 (18%) in RPBE. On average rev-vdW-DF2 put the 7 from the gas 0.56 eV (77%) too low, the 5 splittings on the surface 0.29 eV (31%) too low and the 3 recombinations 0.28 eV (22%) too high. In rev-vdW-DF2, 29 differences between them of over 0.2 eV (0.87 on average) were 58% off, and 86% had the right sign. So rev-vdW-DF2 missed our pass mark (0.2 eV and 25%, with differences under 50% off and 85% right in sign). RPBE met it. Trends between faces are barely tested. No measured case had a halogen, a precursor or a large ligand, or was on Mo or a silicide.", "A random 162 steps were searched again on PET-MAD alone, about three times as hard and from another seed. In rev-vdW-DF2 its top was over 0.1 eV lower (about 14% of a typical barrier) in 24, and that much higher in 11. Only 10 of the lower ones were converged saddles that lead to the products, and those were at most 0.5 eV lower.", "As a test of the program alone, VASP made r²SCAN+rVV10 single points on the same structures for 1099 steps of smaller fragments without spin. Its barriers differed from our DFT code's by a mean 0.004 eV (0.6% of their mean size), and by at most 0.03."], "outcome": "The top is a saddle that was converged on DFT's forces, with a negative curvature along its mode. DFT relaxations from its two sides gave the structures before and after it. Those could stop at 0.05 eV/Å, so either may be a shelf and no true minimum.", "top_above_the_reactants_eV": {"rev-vdW-DF2": 0.59, "r²SCAN+rVV10": 0.65, "optB88-vdW": 0.58, "RPBE": 0.67, "range": "0.09 eV, 14% of their mean size (0.07 eV without RPBE)"}, "reaction_energy_eV": {"rev-vdW-DF2": -0.17, "r²SCAN+rVV10": -0.21, "optB88-vdW": -0.17, "RPBE": -0.01, "range": "0.20 eV, 143% of their mean size (0.04 eV without RPBE)", "signs": "too near zero to tell"}, "rates": {"about": "By transition-state theory, at kT/h over the highest in free energy of the top and the two sides, with no tunnelling, diffusion or count of equivalent paths. Where two fragments meet, a constant is per site, and is to be multiplied by both coverages. The adsorbate's atoms vibrate harmonically on a rigid slab, with imaginary modes and those under 50 cm⁻¹ raised to that, which understates the entropy of what is loosely bound.", "°C": [200, 300, 400], "forward": {"rev-vdW-DF2_zero_point_change_to_the_top_eV": -0.12, "rev-vdW-DF2_prefactor_over_the_top_at_300_°C_per_s": "1.3e+12", "log10_rate_constant_per_s": {"rev-vdW-DF2": [7.1, 8.0, 8.6], "r²SCAN+rVV10": [6.4, 7.4, 8.1], "optB88-vdW": [7.2, 8.1, 8.7], "RPBE": [6.3, 7.3, 8.0], "range": [0.9, 0.8, 0.7], "range_without_RPBE": [0.8, 0.7, 0.6]}}, "backward": {"rev-vdW-DF2_zero_point_change_to_the_top_eV": -0.13, "rev-vdW-DF2_prefactor_over_the_top_at_300_°C_per_s": "1.2e+13", "log10_rate_constant_per_s": {"rev-vdW-DF2": [6.3, 7.5, 8.4], "r²SCAN+rVV10": [5.3, 6.7, 7.7], "optB88-vdW": [6.5, 7.7, 8.5], "RPBE": [7.1, 8.2, 9.0], "range": [1.8, 1.5, 1.3], "range_without_RPBE": [1.2, 1.0, 0.8]}}}, "in_rev-vdW-DF2": {"apart": {"acac*": "C to 1 Ir (×2); O to 1 Ir (×2)", "CH3OH*": "O to 1 Ir", "Hacac*": "C to 1 Ir (×3); O to 1 Ir", "CH3O*": "O to 2 Ir"}, "along_the_path": {"before": {"eV_against_the_top_on_the_structures_mesh": -0.66, "parting_O19–H20_Å": 0.99, "forming_O6–H20_Å": 1.93, "bonded": "C to 1 Ir (×2); O to 1 Ir (×3)"}, "top": {"eV_against_the_top_on_the_structures_mesh": 0.0, "parting_O19–H20_Å": 1.47, "forming_O6–H20_Å": 1.1, "bonded": "C to 1 Ir (×2); O to 1 Ir (×3)"}, "after": {"eV_against_the_top_on_the_structures_mesh": -0.26, "parting_O19–H20_Å": 3.38, "forming_O6–H20_Å": 0.98, "bonded": "C to 1 Ir (×2); O to 1 Ir (×3)"}}, "at_the_top": {"bonds_to_the_slab_Å": {"C5–Ir(s)": [2.2], "O6–Ir(s)": [2.14], "C7–Ir(s)": [2.09], "O14–Ir(s)": [2.11], "O19–Ir(s)": [2.08]}, "own_bonds_Å": {"C1–C5": 1.5, "C5–O6": 1.43, "C5–C7": 1.46, "C7–C9": 1.49, "C9–C10": 1.5, "C9–O14": 1.25, "C15–O19": 1.43}, "bader_charge_e": -0.58, "bader_charges_e": {"C1": 0.03, "C5": 0.37, "O6": -1.04, "C7": -0.12, "C9": 0.85, "C10": 0.01, "O14": -1.06, "C15": 0.48, "O19": -1.01}, "work_function_eV": {"clean": 5.53, "with_it": 3.99}, "d_band_centre_of_the_bonded_atoms_when_clean_eV": -1.9, "largest_move_of_a_slab_atom_Å": 0.11, "wavenumbers_cm-1": "457i 45 61 72 87 111 141 150 168 176 194 215 238 250 280 302 319 384 425 481 538 566 627 720 768 844 864 946 963 989 1007 1017 1085 1114 1118 1149 1173 1245 1311 1338 1356 1400 1408 1410 1414 1416 1426 1435 1517 1907 2867 2902 2932 2937 2960 2966 2972 2990 3016 3055", "structure_Å": "C1 0.00 0.00 2.39; H2 -0.17 0.26 3.45; H3 1.04 -0.35 2.26; H4 -0.12 0.91 1.79; C5 -0.97 -1.06 1.96; O6 -2.35 -0.67 2.05; C7 -0.77 -2.49 2.13; H8 -1.68 -3.04 2.43; C9 0.44 -3.06 2.79; C10 0.50 -3.09 4.28; H11 -0.31 -3.73 4.66; H12 1.46 -3.48 4.63; H13 0.33 -2.08 4.69; O14 1.39 -3.57 2.15; C15 -3.48 2.66 2.47; H16 -3.19 2.54 3.53; H17 -2.65 3.15 1.92; H18 -4.37 3.31 2.41; O19 -3.77 1.37 1.93; H20 -2.74 0.35 2.18; Ir(s) -0.57 -2.13 0.08; Ir(s) -2.69 -0.49 -0.05; Ir(s) 1.56 -3.88 0.07; Ir(s) -4.74 1.29 0.09"}}, "run_times": ["a search for a fragment's poses with the learned potential PET-MAD (86 atoms): 823 s on 16 vCPUs (AMD EPYC).", "a search for a step's saddles with the learned potential PET-MAD (92 atoms): 1,460 s on 16 vCPUs (AMD EPYC).", "rev-vdW-DF2 search for a saddle and its ends in our DFT code, with the learned potential PET-MAD choosing the steps, 2 runs (92 atoms): 687 to 932 s each on 16 vCPUs (AMD EPYC).", "rev-vdW-DF2 relaxation of a slab in our DFT code (72 atoms): 37 s on 16 vCPUs (AMD EPYC).", "rev-vdW-DF2 single point on a slab in our DFT code, with a search for lower electronic states, 3 runs (72 to 92 atoms): 43 to 546 s each on 16 vCPUs (AMD EPYC).", "r²SCAN+rVV10 single point on a slab in our DFT code, with a search for lower electronic states, 2 runs (72 to 92 atoms): 302 to 635 s each on 16 vCPUs (AMD EPYC, Intel Xeon).", "optB88-vdW single point on a slab in our DFT code, with a search for lower electronic states, 2 runs (72 to 92 atoms): 76 s each on 16 vCPUs (AMD EPYC).", "RPBE single point on a slab in our DFT code, with a search for lower electronic states, 2 runs (72 to 92 atoms): 53 to 58 s each on 16 vCPUs (AMD EPYC).", "searches for saddles and their ends with a learned potential, and not DFT (92 atoms): 25 s on one shared H100.", "rev-vdW-DF2 force constants of an adsorbate by finite differences in our DFT code, 4 runs (92 atoms): 577 to 2,001 s each on 16 vCPUs (AMD EPYC, Intel Xeon)."]}